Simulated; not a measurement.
{"formula": "La2BiO5", "space_group": "P2_1/c", "property": "Seebeck coefficient against doping and temperature", "of": {"carriers": "electrons"}, "method": {"name": "Boltzmann equation at a constant relaxation time, on HSE06's bands with spin–orbit coupling, as our own script fitted them to its levels and r²SCAN's", "program": "The DFT code and BoltzTraP2 26.3.1", "known_error": "In our tests on five undoped semimetals at 300 K, it had the wrong sign in two, and missed the measured coefficients by 8 to 79 μV/K, while it gave another, Fe₂VAl, a false gap of about 1 eV. In later tests with the DFT code on ScAs and WSi₂, whose bands overlap by over 1 eV, it had the right signs, and missed their small coefficients by up to 7 μV/K. In our tests on 16 doped crystals with gaps under 1 eV in r²SCAN, it missed 66 measured coefficients by 20 μV/K in the median, and nine in ten by under 70. Our checks add no k-points between the lines that a note describes, so a value can occasionally be off by several times what they show, above all where many bands cross near an edge, as in a supercell."}, "notes": ["Each mass is that of one parabolic band with as many electrons and the same conductivity or Seebeck coefficient. Those are of the electrons alone, and count the undoped crystal's own among them.", "While one sign of carrier conducts, the coefficient depends on how the relaxation time changes with energy, and not on its length. The second set of values has scattering in proportion to the density of states, which in doped crystals missed measurements by more, nearly always falling short, and sometimes had the wrong sign.", "The highest power factor is sought among the dopings of 10¹⁷ to 10²¹ per cm³ that give the coefficient the carriers' own sign, and leave the Fermi level within 0.5 eV of the gap.", "Doping only moves the Fermi level in the static crystal's bands, which is crude at 10²¹ per cm³. Phonon drag and polarons are left out, and whether the crystal can be so doped or so heated isn't calculated."], "caution": "Some of these results are doubtful; see the notes after them.", "structure": {"cell": {"a": 9.864, "b": 7.71, "c": 7.077, "beta": 106.83}, "sites": [["La", "4e", 0.0169, 0.1279, 0.24], ["La", "4e", 0.3573, 0.1294, 0.051], ["Bi", "4e", 0.3197, 0.6078, 0.0621], ["O", "4e", 0.0993, 0.626, 0.984], ["O", "4e", 0.1082, 0.1159, 0.9406], ["O", "4e", 0.2825, 0.1, 0.3512], ["O", "4e", 0.3287, 0.6787, 0.3731], ["O", "4e", 0.4472, 0.1052, 0.7547]], "relaxed_in": "r²SCAN", "starting_structure": "a calculated one from the Alexandria database"}, "values": {"net_doping_per_cm3": [1e+18, 1e+19, 1e+20, 1e+21], "seebeck_coefficient_microvolt_per_K": {"300 K": [-39, -208, -164, -33], "600 K": [-8, -26, -140, -64], "900 K": [-7, -12, -58, -81]}, "seebeck_coefficient_with_scattering_by_density_of_states_microvolt_per_K": {"300 K": [13, -132, -103, -30], "600 K": [25, 14, -75, -49], "900 K": [14, 10, -21, -61]}, "seebeck_coefficient_by_axis_microvolt_per_K": {"best conducting": {"300 K": [-54, -216, -164, -33], "600 K": [-22, -39, -146, -63], "900 K": [-22, -27, -70, -80]}, "second": {"300 K": [48, -161, -173, -38], "600 K": [66, 48, -105, -75], "900 K": [67, 62, 6, -93]}, "third": {"300 K": [56, -105, null, null], "600 K": [null, null, null, null], "900 K": [null, null, null, null]}}, "conductivity_over_relaxation_time_1e18_per_ohm_m_s": {"300 K": [0.71, 0.96, 6.0, 33], "600 K": [4.5, 4.5, 6.1, 29], "900 K": [9.4, 9.4, 9.8, 26]}, "conductivity_over_relaxation_time_by_axis_1e18_per_ohm_m_s": {"best conducting": {"300 K": [1.8, 2.5, 16, 88], "600 K": [12, 12, 16, 77], "900 K": [23, 24, 25, 69]}, "second": {"300 K": [0.25, 0.3, 1.8, 11], "600 K": [1.8, 1.8, 2.1, 10], "900 K": [4.2, 4.1, 4.0, 9.4]}, "third": {"300 K": [0.047, 0.053, null, null], "600 K": [null, null, null, null], "900 K": [null, null, null, null]}}, "undoped_seebeck_coefficient_microvolt_per_K": {"300 K": -10, "600 K": -6, "900 K": -6}, "undoped_seebeck_coefficient_with_scattering_by_density_of_states_microvolt_per_K": {"300 K": 34, "600 K": 27, "900 K": 14}, "undoped_seebeck_coefficient_by_axis_microvolt_per_K": {"best conducting": {"300 K": -25, "600 K": -20, "900 K": -21}, "second": {"300 K": 77, "600 K": 68, "900 K": 68}, "third": {"300 K": 77, "600 K": null, "900 K": null}}, "undoped_conductivity_over_relaxation_time_1e18_per_ohm_m_s": {"300 K": 0.71, "600 K": 4.5, "900 K": 9.4}, "undoped_conductivity_over_relaxation_time_by_axis_1e18_per_ohm_m_s": {"best conducting": {"300 K": 1.8, "600 K": 12, "900 K": 23}, "second": {"300 K": 0.26, "600 K": 1.8, "900 K": 4.2}, "third": {"300 K": 0.048, "600 K": null, "900 K": null}}, "undoped_carriers_of_each_sign_per_cm3": {"300 K": 5.2e+18, "600 K": 4.8e+19, "900 K": 1.3e+20}, "fermi_level_above_the_conduction_band_bottom_eV": {"300 K": [-0.05, -0.03, 0.03, 0.17], "600 K": [-0.06, -0.06, -0.01, 0.16], "900 K": [-0.07, -0.06, -0.03, 0.15]}, "conductivity_mass_in_electron_masses": {"300 K": [0.42, 0.42, 0.47, 0.84], "600 K": [0.61, 0.61, 0.64, 0.97], "900 K": [0.81, 0.81, 0.83, 1.1]}, "seebeck_mass_in_electron_masses": {"300 K": [1.5, 1.5, 1.5, 1.1], "600 K": [1.5, 1.5, 1.5, 1.1], "900 K": [1.3, 1.3, 1.3, 1.1]}, "highest_power_factor_over_relaxation_time_1e10_W_per_m_K2_s": {"300 K": 16, "600 K": 24, "900 K": 21}, "doping_at_that_power_factor_per_cm3": {"300 K": 1e+20, "600 K": 3e+20, "900 K": 6e+20}, "seebeck_coefficient_at_that_power_factor_microvolt_per_K": {"300 K": -150, "600 K": -132, "900 K": -105}, "gap_of_these_bands_eV": 0.11}, "ground_state": {"method": "r²SCAN", "program": "dft", "energy_above_hull_meV_per_atom": 82, "magnetic_order": "none"}, "notes_on_the_results": {"notes": ["The bands are r²SCAN's, corrected by a fit to HSE06's own levels at 36 k-points. Near the edges the fit misses a point that is left out of it by about 7 meV, on average.", "The bands have a gap of 0.11 eV, against a gap of 0.01 eV in r²SCAN with spin–orbit coupling. A narrow gap or an overlap can change much with the method, and these results with it. HSE06 places f bands only roughly, so these results would be unreliable if the narrow f bands of La lay near a band edge, which this calculation doesn't tell.", "Within 0.3 eV of their bottom, the conduction bands have minima at a point near k = (0.23, 0, 0.33) (2 valleys) and at the zone-boundary point k = (0, 0.5, 0.5) (one valley, 0.21 eV higher). Here k is in the reciprocal axes of the conventional cell. Valleys with a barrier of under 15 meV between them count as one. Where two bands cross, the interpolation can make the crossing look like a valley.", "The sums count the calculated bands' states within 1.2 eV of the band edges, with BoltzTraP2's limit on the Fermi function's argument (fd._FD_XMAX) set to 60. For the second set, our script finds the mean squared velocity at each energy in bins of 0.005 meV, on up to eight randomly shifted k-meshes.", "BoltzTraP2 interpolated the bands from 1,198 k-points that symmetry leaves distinct, and misses further points near the edges by about 1 meV. The crystal's lattice planes lie up to 9.4 Å apart, so each k-point near a band edge was put on a line of 12 across the zone, at right angles to those planes. As a check, the sums were repeated with lines of half as many, and with a Fourier series that is smoother from one line to the next, and on a coarser mesh of the interpolated bands, each time with other random shifts. That changes the given tables of Seebeck coefficients and conductivities by 5% or less, with a coefficient's size taken as at least 86 μV/K and at most 500. Any that it changes by over 5%, or doesn't give, is null, as is an axis's coefficient wherever its conductivity is. So is any mass or power factor that rests on one, or itself changes by over 10%, or whose best doping isn't settled. The values along an axis are null wherever it conducts under 2% as well as the best, since the fit's errors of a few meV can exceed the bands' own dispersion along it.", "If the real crystal has a gap, even HSE06 may leave it too narrow or closed, since the structure was relaxed without one, which can move the bonds that set it.", "The undoped crystal's own electrons and holes change the coefficient by 10 μV/K or more up to 10¹⁹ per cm³ at 300 K, up to 10²⁰ at 600 K and up to 10²⁰ at 900 K, and the second set's often at heavier doping and lower temperature too. Those values hang on the gap, and on giving electrons and holes the same relaxation time.", "The undoped values hang on the gap, and the coefficient above all on the assumption that electrons and holes have the same relaxation time. At 300, 600 and 900 K the two sets disagree even in its sign, so the bands alone don't settle it.", "The values without an axis are for grains of all orientations side by side. In so low a symmetry the axes are the conductivity's principal ones, which are found anew at each doping and temperature. It can conduct under 5% as well along the third as it does at best, so the coefficient there is of little use, and a few carriers of the other sign can set it.", "The remaining notes are on the crystal's structure and ground state.", "The ground state's bands, in r²SCAN, touch or overlap only slightly, and that functional can close a real gap."]}, "run_times": {"this_property": ["r²SCAN+SOC single point with band energies, 17 runs (32 atoms, 120 k-points): from 89 s (bands at 52 k-points) to 7.5 min (bands at 55 k-points) on 16 vCPUs, summing to 66 min.", "Gaussian-process model of a hybrid's correction to the bands, 3 runs: 1 to 2 s each on 4 vCPUs (AMD EPYC), summing to 5 s.", "HSE06+SOC single point with band energies, 5 runs (32 atoms, 12 k-points, bands at 6 k-points, light settings): 3.2 to 5.6 min each on 32 vCPUs (Intel Xeon), summing to 20 min.", "r²SCAN+SOC single point with band energies, 9 runs (32 atoms, 120 k-points): from 3.0 min to 26 min (both of those: bands at 60 k-points) on 16 vCPUs (Intel Xeon), summing to 74 min.", "BoltzTraP2, band interpolation and Boltzmann transport, 4 runs (32 atoms, 4 bands): from 14 s to 30 s (both of those: 1,198 irreducible k-points) on 4 vCPUs (AMD EPYC), summing to 92 s.", "BoltzTraP2, band interpolation and search for valleys (32 atoms, 4 bands, 667 irreducible k-points): 14 s on 4 vCPUs (AMD EPYC).", "Together these used 48 vCPU-hours."]}}